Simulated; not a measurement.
{"formula": "V2Mn3Ge2", "space_group": "R3m", "property": "Bader charges", "method": {"name": "r²SCAN, with Bader's analysis of the density", "program": "our DFT code", "known_error": "In our tests on over 100 crystals, our DFT code's and VASP's mean charges of an element differed by 0.01 e in the median, and by about 0.3 e at most, in perchlorates, where our DFT code's match a calculation with all the electrons."}, "notes": ["Sites are numbered by element in the order of the structure's list, and are given only where an element's atoms differ by 0.05 e or more.", "A Bader charge is not an oxidation state: in a salt it's usually smaller, and in an alloy it also counts how the atoms share the space.", "Our own script averages the atoms' charges, and gives any maximum of the density on a bond between two like atoms of a non-metal or metalloid to those atoms.", "Electrons between the atoms, as in an electride, count as an atom's unless the density has a maximum there.", "The remaining notes are on the crystal's structure and ground state.", "r²SCAN can give a metal moments that are too large, or that the real one lacks, and can choose the wrong order.", "r²SCAN's large moments on Mn made several metals' volumes over 5% too large in our tests."], "values": {"mean_charges_e": {"V": 0.75, "Mn": 0.11, "Ge": -0.92}, "charges_of_unlike_sites_e": {"V1": 0.83, "V2": 0.67, "Mn1": -0.05, "Mn2": 0.1, "Mn3": 0.28, "Ge1": -0.89, "Ge2": -0.95}, "mean_basin_volumes_Å3": {"V": 12.3, "Mn": 12.9, "Ge": 20.2}}, "structure": {"cell": {"a": 4.209, "c": 20.277}, "sites": [["V", "3a", 0, 0, 0], ["V", "3a", 0, 0, 0.4914], ["Mn", "3a", 0, 0, 0.1238], ["Mn", "3a", 0, 0, 0.6199], ["Mn", "3a", 0, 0, 0.8729], ["Ge", "3a", 0, 0, 0.2547], ["Ge", "3a", 0, 0, 0.7441]], "relaxed_in": "r²SCAN", "starting_structure": "a calculated one from the Open Quantum Materials Database"}, "ground_state": {"method": "r²SCAN", "program": "our DFT code", "energy_above_hull_meV_per_atom": 84, "magnetic_order": "ferrimagnetic"}, "run_times": {"this_property": ["Our DFT code, r²SCAN single point with Bader charges (7 atoms, 864 k-points, spin-polarised): 2.3 min on 4 vCPUs (AMD EPYC)."]}}